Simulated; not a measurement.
{"formula": "Ba4AgAuO6", "space_group": "Cmcm", "property": "point defect", "of": {"defect": "Ag on Ba's site", "site": ["Ba", "8e", 0.3536, 0, 0]}, "method": {"name": "r²SCAN supercell at one k-point, searched from several starting structures in PBEsol, relaxed in VASP, given its energies by single points in our DFT code, corrected for its size, and set against HSE06's band edges", "program": "VASP 6.6.1 for the supercells' structures, with our DFT code for their energies, our DFT code for the band edges and the permittivity, our DFT code for the search for higher spins, and pydefect 0.10.1 for the correction", "known_error": "This sort of defect wasn't checked systematically, but donors' levels deeper than 0.1 eV were 0.4 eV from measured ones on average, and anion vacancies' 0.6 eV; formation energies were 0.5 eV off for Schottky and Frenkel pairs, nearly all in halides, and a like calculation of neutral oxygen vacancies was 0.8 eV off. All those tests but the oxygen vacancies' had VASP's energies for the supercells, and not our DFT code's. For those energies the cells weren't relaxed again in our DFT code, which would usually change the energies only slightly. A capture's relaxation and emission peak are more sensitive to that."}, "notes": ["Where Ag has a partly filled d or f shell, its levels are less sure, since r²SCAN misplaces such a shell.", "The remaining notes are on the crystal's structure and ground state.", "r²SCAN puts Cu's and Ag's filled d levels too high, so such a compound's gap is typically 0.8 to 1.5 eV too narrow, and can close."], "caution": "Some of these results are doubtful; see the notes after them.", "structure": {"cell": {"a": 13.258, "b": 5.807, "c": 11.431}, "sites": [["Ag", "4c", 0, 0.4052, 0.25], ["Ba", "8e", 0.3536, 0, 0], ["Ba", "8g", 0.1457, 0.9338, 0.25], ["Au", "4a", 0, 0, 0], ["O", "8e", 0.1538, 0, 0], ["O", "8f", 0, 0.27, 0.6089], ["O", "8g", 0.1598, 0.4022, 0.25]], "relaxed_in": "r²SCAN", "starting_structure": "a measured one from the Crystallography Open Database"}, "values": {"host_band_gap_eV": 3.06, "stable_charges": null, "transition_levels": [{"charges": "+1/0", "above_valence_band_eV": null, "below_conduction_band_eV": null}, {"charges": "0/-1", "above_valence_band_eV": null, "below_conduction_band_eV": null}, {"charges": "-1/-3", "above_valence_band_eV": null, "below_conduction_band_eV": null}], "formation_energy_with_fermi_level_at_valence_band_top_eV": {"+1": null, "0": null, "-1": 2.64, "-2": 5.11, "-3": 7.08}, "formation_energy_with_fermi_level_in_mid_gap_eV": 1.11, "growth_for_these_energies": {"favours_the_defect": "most", "chemical_potentials_from_elements_at_0_K_eV": {"Ag": -0.01, "Ba": -4.57}, "in_equilibrium_with": ["O₂ gas at 1000 K and 1 bar", "solid Ag₈Au from Alexandria", "solid Ag₃Au from the Materials Project"]}, "opposite_growth": {"chemical_potentials_from_elements_at_0_K_eV": {"Ag": 0.0, "Ba": -4.28}, "in_equilibrium_with": ["elemental Ag", "solid Ba₉Au₂O₁₂ from the Materials Project"], "adds_to_formation_energy_eV": 0.28}, "unpaired_electrons": {"+1": null, "0": null, "-1": 0, "-3": 0}}, "ground_state": {"method": "r²SCAN", "program": "our DFT code", "energy_above_hull_meV_per_atom": 0, "magnetic_order": "none"}, "notes_on_the_results": {"notes": ["Charges from +1 to −3 were calculated, in a supercell of 72 atoms whose images lie 10.9 Å apart. There, at one mean-value k-point, away from Γ, VASP relaxed 20 defect structures with PBEsol, and then, with r²SCAN, the best at each charge that the defect held. A relaxation stops, often at its first step in the second functional, once it is predicted to gain under 4 meV more in the first or 8 meV in the second, and that gain is counted. One that runs out of steps may have up to 50 meV left. The size correction (after Kumagai and Oba) uses a static permittivity of 12 to 20 by axis. Of two sites it is on the one that is lowest at a charge of −1, by 0.08 eV in PBEsol. Its other charges were started only there, and on another site its levels may differ.", "Aligned by the mean electrostatic potential, HSE06's valence-band top lies 0.54 eV below r²SCAN's, and its conduction-band bottom 0.34 eV above r²SCAN's, whose gap is 2.18 eV with the supercell's settings. These values leave out spin–orbit coupling, which hardly changes the ground state's gap. Unless it is said below, a deep level stays put while those edges move, so its depth changes by that edge's shift.", "The formation energies and levels are from single points in our DFT code with r²SCAN, at the same k-point, on the structures that VASP relaxed: the perfect cell's and the defect's at charges of +1, 0, −1, −2 and −3, and also as the trapped hole distorts it. The elements' energies are our DFT code's too, as the chemical potentials are. The structures, the spins, the orbitals that decide which states count and the relaxation that follows a capture are VASP's. So are r²SCAN's own gap and band edges above, and the energy by which the perfect crystal traps a carrier, which therefore compares only roughly with the energies here.", "At a charge of −1, it has 4 O at 2.43 to 2.70 Å and 1 Ag at 2.86 Å, where Ba had 7 O at 2.65 to 2.92 Å (of which 3 O are now 3.18 to 3.85 Å away), and lies 0.8 Å off the site. At a charge of 0, with one unpaired electron and 87% of the atoms' spin on one Ag and four O, it has 4 O at 2.22 to 2.45 Å, where Ba had 7 O at 2.65 to 2.92 Å (of which 3 O are now 3.27 to 3.97 Å away), and lies 0.9 Å off the site. At a charge of +1, it has 4 O at 2.10 to 2.19 Å, where Ba had 7 O at 2.65 to 2.92 Å (of which 3 O are now 3.32 to 4.02 Å away), and lies 1.0 Å off the site. At a charge of −3, it has 4 O at 2.05 to 3.00 Å, where Ba had 7 O at 2.65 to 2.92 Å (of which 3 O are now 3.29 to 3.69 Å away), and lies 0.6 Å off the site, and one O atom has moved 0.8 Å towards the defect's site.", "Where a closed shell's last filled and first empty orbitals lay close in energy and were at least partly localised, our DFT code relaxed it in r²SCAN both without spin and as a triplet. For the charge of +1, where they lay 0.19 eV apart, the triplet puts a hole into the valence band, and so isn't counted as a state of the defect; its total energy is 0.09 eV lower than the closed shell's. With the true, wider gap the defect might hold such a triplet, so the spin at +1 is unsure in r²SCAN. No state with opposed spins and no net moment was sought.", "This method gives each carrier all of its band edge's move from r²SCAN to HSE06, or none of it, though a carrier may really take a part. Carriers that several atoms near the defect share are given none, which may leave the calculated state too low at a charge of +1 and 0. So the energy at a charge of +1 turns on that, and isn't settled. That leaves the list of stable charges and the level (+1/0) unsettled.", "These numbers aren't settled, and are only for information. With the Fermi level at the valence-band top, the formation energy came out at 1.81 eV at a charge of +1. Counted from the valence-band top, the runs put the level (+1/0) at 0.20 eV.", "O₂ is taken as no richer than at 1000 K and 1 bar, and all else is at 0 K. With the Fermi level near enough to the conduction-band bottom its energy is below zero, so it would form until it had pushed the Fermi level back.", "By this method, the last electron at a charge of −3 is bound hardly more deeply, if at all, than one that traps itself in the perfect crystal, which gains 0.78 eV with its self-interaction avoided. So it may belong or pass to the host, and that charge may not be stable. Each charge's spin was chosen at a k-point that splits degenerate levels, and in PBEsol unless another came close there or a triplet was run as above, so a higher one may be the true one. Only the nearest neighbours are listed, so longer bonds may be left out. HSE06 often makes so wide a gap too narrow, by a few tenths of an eV or, in the widest, by over 2 eV, so levels may lie further from one edge or both than is given, and one just inside the true gap may be missed. The edges' error also passes into the formation energies of charged states, and of those with a shallow or localised carrier.", "At some charges this defect may be lower with a carrier that traps itself beside it, since such a trap wasn't sought at every charge. So the values that this is likeliest to change aren't given, and the others are for the structures that were found.", "At one or more charges, the potentials at the distant atoms, on which the correction for the supercell's size is aligned, disagree among themselves. So that correction is unusually uncertain there, and the values that it's likeliest to spoil aren't given."]}, "run_times": {"this_property": ["Our DFT code, r²SCAN single point (24 atoms, 24 k-points): 23 s on 4 vCPUs (AMD EPYC).", "Our DFT code, HSE06 single point with band energies (24 atoms, 24 k-points, bands at 5 k-points): 4.9 min on 16 vCPUs (AMD EPYC).", "Our DFT code, r²SCAN single point with band energies (24 atoms, 75 k-points, bands at 4 k-points): 11 s on 16 vCPUs (AMD EPYC).", "Our DFT code, r²SCAN DFPT Γ-point phonons, permittivity and Born charges with their ground state (24 atoms, 40 k-points, further k-points of its own for the field's response): 8.4 min on 16 vCPUs (Intel Xeon).", "pydefect, finite-size charge corrections, 30 runs: 2 to 6 s each on 4 vCPUs (AMD EPYC), summing to 99 s.", "Our DFT code, r²SCAN relaxation of a supercell's atoms, to compare its spins, 2 runs (72 atoms, 1 k-point): 3.1 min (3 steps) and 11 min (spin-polarised, 4 steps) on 4 vCPUs (Intel Xeon).", "Our DFT code, r²SCAN single point, 7 runs (72 atoms, 1 k-point): from 29 s to 3.4 min (spin-polarised) on 4 vCPUs (Intel Xeon), summing to 11 min.", "Our DFT code, r²SCAN single point with band energies (24 atoms, 75 k-points, bands at 13 k-points): 87 s on 4 vCPUs (Intel Xeon).", "Its runs, timed or not, include those on the perfect crystal, and any on an element, but not those behind its hull of competing phases."]}}